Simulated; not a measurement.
{"formula": "RhZn2In", "space_group": "I-4m2", "property": "plasma frequency and Fermi velocity", "method": {"name": "r²SCAN", "program": "The DFT code and BoltzTraP2 26.3.1", "known_error": "In our tests on 28 metals, its plasma frequencies missed the measured ones by 13% in the median and were mostly too high, most of all in the magnets Fe and FeSn, at 1.7 and 2.6 times the measured."}, "notes": ["BoltzTraP2 interpolated the bands from 301 irreducible k-points. The sums over the Fermi surface are at 300 K, without spin–orbit coupling. The plasma frequency is Drude's, unscreened. All electrons are taken to have one mean free path λ, which isn't calculated. Correlations that make electrons heavier are left out."], "values": {"plasma_frequency_eV": 5.28, "rms_fermi_velocity_1e5_m_per_s": 7.6, "resistivity_times_mean_free_path_1e-16_ohm_m2": 13.7, "lowest_plasma_frequency_eV": 4.42, "highest_plasma_frequency_eV": 5.66, "resistivity_times_mean_free_path_along_best_axis_1e-16_ohm_m2": 12.0, "resistivity_times_mean_free_path_along_worst_axis_1e-16_ohm_m2": 18.9}, "structure": {"cell": {"a": 3.859, "c": 8.228}, "sites": [["Rh", "2a", 0, 0, 0], ["Zn", "2b", 0, 0, 0.5], ["Zn", "2c", 0, 0.5, 0.25], ["In", "2d", 0, 0.5, 0.75]], "relaxed_in": "r²SCAN", "starting_structure": "a calculated one from the Alexandria database"}, "ground_state": {"method": "r²SCAN", "program": "dft", "energy_above_hull_meV_per_atom": 94, "magnetic_order": "none"}, "notes_on_the_results": {"notes": ["The plasma frequency is 5.66 eV in the ab plane and 4.42 along c, with a root mean square of 5.28. On their own k-mesh, these sums have 0.28 states per eV and atom at the Fermi level.", "The resistivity times λ is 12.0 × 10⁻¹⁶ Ω m² in the ab plane and 18.9 along c, with a harmonic mean of 13.7."]}, "run_times": {"this_property": ["r²SCAN single point with band energies, 3 runs (4 atoms, 800 k-points): from 7 s (bands at 114 k-points) to 10 s (bands at 320 k-points) on 4 vCPUs (AMD EPYC), summing to 26 s.", "BoltzTraP2, band interpolation and Boltzmann transport, 2 runs (4 atoms, 3 bands): 9 s (114 irreducible k-points) and 9 s (301 irreducible k-points) on 4 vCPUs (Intel Xeon).", "Together these used 2.9 vCPU-minutes."]}}